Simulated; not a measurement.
{"formula": "GdAgSe2", "space_group": "I4_1md", "property": "electric field gradients and quadrupole couplings", "method": {"name": "r²SCAN+rVV10", "program": "dft", "known_error": "In our tests on 74 crystals, none a known magnet or with a U, 83 quadrupole couplings lay typically 10% from the measured ones, but small ones can be far off, and in four salts with nearly degenerate d orbitals Fe's Mössbauer splittings were mostly 1.6 to 3 times too large."}, "notes": ["The gradients are for atoms at rest. Vzz is the tensor's principal value of largest size. A coupling is the size of eQVzz/h, for the isotope's tabulated quadrupole moment Q (Stone, IAEA, INDC(NDS)-0833, 2021). A site's number counts its element's sites in the structure's order.", "Spin–orbit coupling is left out, which can move the gradients at and beside Gd. In our tests it moved some heavy elements' by next to nothing, and Bi's in Bi₂Se₃ by over half.", "The gradient at Gd is less sure than the known error says: in our tests on three metals, Gd's was 0.4 to 1.6 times the measured one.", "The gradients are those of the magnetic state, whose order, uneven filling of the orbitals or slight distortion can give a site a gradient or an asymmetry that the structure's symmetry forbids. Where it makes a site's atoms differ, the largest is given. An NQR line leaves out the hyperfine field of that order, which would split it.", "The remaining notes are on the crystal's structure and ground state.", "r²SCAN+rVV10 can choose the wrong magnetic order, or give one to a crystal that really has none."], "caution": "Some of these results are doubtful; see the notes after them.", "structure": {"cell": {"a": 5.7, "c": 12.107}, "sites": [["Ag", "4a", 0, 0, 0], ["Gd", "4a", 0, 0, 0.4749], ["Se", "4a", 0, 0, 0.2359], ["Se", "4a", 0, 0, 0.712]], "relaxed_in": "r²SCAN+rVV10", "starting_structure": "a calculated one from the Materials Project"}, "values": {"sites": {"Ag": {"Vzz_1e21_V_per_m2": 3.64, "asymmetry": 0.05}, "Gd": {"Vzz_1e21_V_per_m2": -1.86, "asymmetry": 0.68, "Vzz_axis": "along c (towards a neighbouring Se)", "isotope": "155Gd", "quadrupole_coupling_size_MHz": 57.2, "highest_NQR_line_MHz": 30.7}, "Se1": {"Vzz_1e21_V_per_m2": 7.27, "asymmetry": 0.99}, "Se2": {"Vzz_1e21_V_per_m2": 8.75, "asymmetry": 0.06}}}, "ground_state": {"method": "r²SCAN+rVV10", "program": "dft", "energy_above_hull_meV_per_atom": 38, "magnetic_order": "antiferromagnetic"}, "notes_on_the_results": {"notes": ["Where the asymmetry is near 1, Vzz's sign and axis say little.", "The remaining notes are on the crystal's structure and ground state.", "The crystal lies 38 meV per atom above another structure of this formula, one from Alexandria in space group P-42_1m.", "At its size, the gap in r²SCAN+rVV10 is typically 20 to 40% too narrow, by our tests, and can be under half the real one."]}, "run_times": {"this_property": ["r²SCAN+rVV10 single point with electric field gradients (16 atoms, 128 k-points, spin-polarised): 1.7 min on 16 vCPUs (AMD EPYC)."]}}